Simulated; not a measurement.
{"formula": "Pt0.857Mo0.143S2", "space_group": "P-3m1", "property": "random alloy", "of": {"alloy": "Pt1-xMoxS2", "x": 0.143}, "method": {"name": "r²SCAN+rVV10 on a special quasirandom cell of 63 atoms, at 0 K and without the entropy of mixing; the gap is HSE06's without spin–orbit coupling, from that cell's highest filled level to its lowest empty one", "program": "The DFT code, and icet 4.0 for the arrangement", "known_error": "In our one test on a magnet of a 4d or 5d metal HSE06's gap was about 2 eV wider than the measured one, and in 44 magnetic insulators of 3d metals it missed by 0.7 eV on average."}, "notes": ["The gap is that of one small arrangement, whose outermost levels may lie on a few atoms, so it can differ in a larger cell.", "In our tests two codes' mixing energies differed by up to 1.3 meV per atom, which here would be 0.03 eV in the interaction parameter.", "Without a U, r²SCAN's gap in a compound with moments on an open d shell can be several times too narrow, or missing.", "HSE06 can hold up the moments of an open d shell, and open a false gap in a compound that is really a metal, or make a real gap far too wide.", "Spin–orbit coupling is left out, which may narrow the gap.", "The cell holds only 3 Mo atoms, so it is a rough stand-in for a random alloy.", "The distances are means over each shared site's 6 nearest atoms.", "The formation energy is relative to bcc Mo, fcc Pt and orthorhombic S₈."], "caution": "Some of these results are doubtful; see the notes after them.", "structure": {"cell": {"a": 3.518, "c": 5.321}, "sites": [[{"Pt": 0.857, "Mo": 0.143}, "1a", 0, 0, 0], ["S", "2d", "1/3", "2/3", 0.2385]], "relaxed_in": "r²SCAN+rVV10", "starting_structure": "one between the relaxed PtS2 and MoS2, both begun in the structure of PtS2, which is a measured one from the Crystallography Open Database"}, "values": {"band_gap_eV": 1.01, "mixing_energy_meV_per_atom": 31.8, "interaction_parameter_eV_per_shared_site": 0.779, "formation_energy_eV_per_atom": -0.448, "net_spin_moment_μB_per_atom": 0.06, "mean_sizes_of_spin_moments_in_atomic_spheres_μB": {"Mo": 0.8}, "density_g_per_cm3": 7.13, "volume_Å3_per_atom": 19.01, "volume_above_vegards_law_percent": 2.2, "mean_nearest_neighbour_distances_Å": {"Pt–S": 2.39, "Mo–S": 2.46}}, "ground_state": {"method": "r²SCAN+rVV10", "program": "dft", "energy_above_hull_meV_per_atom": 74}, "notes_on_the_results": {"notes": ["MoS2 keeps this space group, but differs much from PtS2 in its atoms' places or its cell's shape, and the mixing energy and Vegard's law are taken from that form.", "By a learned potential, PtS2 would distort in this structure and gain 15 meV per atom. Its energy and volume leave that out, while the alloy's cell was free to distort, so the mixing energy may be too low, and the departure from Vegard's law may be the distortion's.", "By a learned potential, MoS2 would distort in this structure and gain 77 meV per atom. Its energy and volume leave that out, while the alloy's cell was free to distort, so the mixing energy may be too low, and the departure from Vegard's law may be the distortion's.", "Among measured and predicted phases the hull is of PtS2 (P-3m1) and MoS2 (P6_3/mmc), and lies 42 meV per atom below those end members.", "Neither end member was found to have moments, and the cell was started with parallel spins on Mo. Another cell, which was started without spin, gave a mixing energy of 41.0 meV per atom, at x = 0.143. No other start was tried, so a lower state may exist.", "Two Mo atoms in the cell lie only 2.84 Å apart, against 3.46 for the nearest two of Pt, so its values may be those of bonded pairs.", "The structure is the supercell's average, in PtS2's symmetry, and the atoms lie up to 0.42 Å from its sites. A learned potential took the relaxation's first steps, and DFT finished it."]}, "run_times": {"this_property": ["r²SCAN+rVV10 single point, 3 runs (3 atoms): from 4 s (240 k-points) to 6 s (240 k-points, spin-polarised) on 4 vCPUs (AMD EPYC), summing to 15 s.", "r²SCAN+rVV10 relaxation, 3 runs (3 atoms): from 4 s (240 k-points, 7 steps) to 11 s (864 k-points, 6 steps) on 4 vCPUs (AMD EPYC), summing to 21 s.", "r²SCAN+rVV10 single point with band energies, 3 runs (3 atoms, 450 k-points): from 3 s (bands at 31 k-points) to 6 s (bands at 232 k-points) on 4 vCPUs (AMD EPYC), summing to 14 s.", "r²SCAN+rVV10+SOC single point with band energies (3 atoms, 240 k-points, bands at 12 k-points): 5 s on 4 vCPUs (AMD EPYC).", "The learned potential PET-MAD, first guess at the structure, which DFT may not use (3 atoms): 16 s on 4 vCPUs (AMD EPYC).", "r²SCAN+rVV10 single point, 10 runs: from 5 s (3 atoms, 726 k-points, light settings) to 38 s (3 atoms, 2,940 k-points) on 4 vCPUs (AMD EPYC), summing to 2.0 min.", "r²SCAN+rVV10 single point, 4 runs: from 8 s (6 atoms, 432 k-points, spin-polarised, light settings) to 8.4 min (63 atoms, 140 k-points, spin-polarised) on 16 vCPUs (AMD EPYC), summing to 13 min.", "r²SCAN+rVV10 relaxation, 5 runs (3 atoms): from 4 s (375 k-points, 2 steps) to 14 s (245 k-points, spin-polarised, 11 steps) on 4 vCPUs (AMD EPYC), summing to 46 s.", "r²SCAN+rVV10 relaxation, 3 runs: from 12 s (3 atoms, 4,356 k-points, 7 steps) to 5.0 min (63 atoms, 36 k-points, spin-polarised, 6 steps) on 16 vCPUs (AMD EPYC), summing to 9.3 min.", "r²SCAN+rVV10 single point with band energies (3 atoms, 1,029 k-points, bands at 452 k-points): 8 s on 4 vCPUs (AMD EPYC).", "r²SCAN+rVV10 single point with band energies, 3 runs (63 atoms, 140 k-points, spin-polarised): from 9.2 min (bands at 15 k-points) to 15 min (bands at 99 k-points) on 16 vCPUs (AMD EPYC), summing to 34 min.", "The learned potential PET-OMat, relaxations of the shaken end members, with the choice of their supercell (63 atoms): 4.2 min on 4 vCPUs (AMD EPYC).", "icet and the learned potential PET-OMat, search for a special quasirandom structure, and its relaxation to start DFT from (63 atoms): 1.9 min on 4 vCPUs (AMD EPYC).", "r²SCAN+rVV10 relaxation, unconverged, 2 runs (63 atoms, 36 k-points, 6 steps): 4.7 min and 7.6 min (spin-polarised) on 16 vCPUs (AMD EPYC).", "HSE06 single point with band energies (63 atoms, 4 k-points, bands at 3 k-points, spin-polarised): 3.4 min on 32 vCPUs (AMD EPYC).", "Together these used 21 vCPU-hours.", "Of these, the runs added for a random alloy's supercell (methods run: r²SCAN+rVV10, a learned potential, HSE06) used 21 vCPU-hours.", "A calculation may also rest on runs that weren't added for it.", "Its runs, timed or not, include those on its pure end members."]}}